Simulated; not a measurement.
{"formula": "BaCr4S7", "space_group": "P2_1/c", "property": "magnetic ground state among collinear orders", "method": {"name": "r²SCAN", "program": "dft", "known_error": "On insulators without a U in our tests, it told rightly whether a magnet has a net moment or is an antiferromagnet in 124 of 135, missed measured ordered moments by 0.4 μB on average, and gave an order to 9 of 22 that really have none. Its competing phases and elements may have used one too. Put on one zero, their energies agreed within 0.13 meV per atom in nine of ten, but about one magnetic run in fifty ended in another state."}, "notes": ["The moments are spins alone, and a site's is that within a sphere whose radius is about 0.4 of its atom's shortest bond.", "A label such as Cr1 counts that element's sites, in the structure's order."], "caution": "Some of these results are doubtful; see the notes after them.", "values": {"magnetic_order": "antiferromagnetic", "kind_of_order_is_decided_in_this_method": true, "net_moment_μB_per_formula_unit": 0.0, "site_moments_μB": {"Cr1": [2.6, -2.6], "Cr2": [2.6, -2.6], "Cr3": [2.69, -2.69], "Cr4": [2.66, -2.66], "S2": [0.03, -0.03], "S4": [0.05, -0.05], "S6": [0.03, -0.03]}, "list_of_orders": [{"order": "the ground state's order (spins opposed in all of the Cr2–Cr2 pairs at 3.01 Å, all of the Cr2–Cr3 pairs at 3.03 Å, none of the Cr3–Cr4 pairs at 3.05 Å, all of the Cr1–Cr1 pairs at 3.31 Å, none of the Cr3–Cr4 pairs at 4.42 Å, half of the Cr1–Cr3 pairs at 4.46 Å and all at 4.50 Å)", "energy_meV_per_magnetic_atom": -31}, {"order": "spins opposed in half of the Cr2–Cr2 pairs at 3.01 Å, half of the Cr2–Cr3 pairs at 3.03 Å, half of the Cr3–Cr4 pairs at 3.05 Å, all of the Cr1–Cr1 pairs at 3.31 Å, half of the Cr3–Cr4 pairs at 4.42 Å, half of the Cr1–Cr3 pairs at 4.46 Å and half at 4.50 Å", "energy_meV_per_magnetic_atom": -29}, {"order": "spins opposed in all of the Cr2–Cr2 pairs at 3.01 Å, all of the Cr2–Cr3 pairs at 3.03 Å, all of the Cr3–Cr4 pairs at 3.05 Å, all of the Cr1–Cr1 pairs at 3.31 Å, none of the Cr3–Cr4 pairs at 4.42 Å, half of the Cr1–Cr3 pairs at 4.46 Å and half at 4.50 Å", "energy_meV_per_magnetic_atom": -29}, {"order": "parallel spins", "energy_meV_per_magnetic_atom": 0}]}, "structure": {"cell": {"a": 6.79, "b": 22.885, "c": 5.943, "beta": 89.97}, "sites": [["Ba", "4e", 0.1281, 0.1721, 0.1068], ["Cr", "4e", 0.1279, 0.5005, 0.2317], ["Cr", "4e", 0.3688, 0.7494, 0.1184], ["Cr", "4e", 0.3706, 0.6274, 0.7412], ["Cr", "4e", 0.3751, 0.0076, 0.2558], ["S", "4e", 0.1196, 0.062, 0.4168], ["S", "4e", 0.1279, 0.5555, 0.5866], ["S", "4e", 0.1365, 0.7005, 0.865], ["S", "4e", 0.3725, 0.5605, 0.0606], ["S", "4e", 0.3684, 0.6695, 0.3787], ["S", "4e", 0.3792, 0.0596, 0.9047], ["S", "4e", 0.3987, 0.2009, 0.6353]], "relaxed_in": "r²SCAN", "starting_structure": "a calculated one from the Materials Project"}, "ground_state": {"method": "r²SCAN", "program": "dft", "energy_above_hull_meV_per_atom": 8}, "notes_on_the_results": {"notes": ["By their coarse meshes of k-points, the list's energies can be several meV off.", "Spins are opposed in all of the Cr2–Cr3 pairs at 2.91 Å and in all of the Cr2–Cr2 pairs at 2.97 Å. The pairs that S bridges at over 140° are Cr–S–Cr at 4.64 Å (154°), all parallel.", "This is the lowest state found from 71 collinear starts. The list's distances and energies, per Cr, are from rougher runs with fewer k-points, on the structure relaxed from parallel spins. With the two compared states relaxed and with the full k-points, this state lies 46 meV per Cr below parallel spins. The list leaves out further states, from −29 up.", "Without a U, the gap in r²SCAN of a compound with moments on an open d shell can be several times too narrow."]}}